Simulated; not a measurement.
{"formula": "Sc2CoSi3", "space_group": "Cm", "property": "relaxed structure and formation energy", "method": {"name": "r²SCAN", "program": "dft", "known_error": "On alloys and other crystals with few anions or none in our tests, it missed measured formation enthalpies by 0.05 eV per atom and volumes by 1.5% on average. Its competing phases and elements may have used any of our builds. Put on one zero, their energies agreed within 0.13 meV per atom in nine of ten, but about one magnetic run in fifty ended in another state."}, "notes": ["A learned potential took the relaxation's first steps, and DFT finished it. No distortion of lower symmetry was looked for, except any that an order of spins or orbitals brings, so the crystal may be unstable against one.", "The hull is built from a list of measured and predicted phases of these elements, in the same method. Most of those were relaxed by a learned potential and then loosely by DFT, which in a few left the potential's cell as it was.", "In our tests the cohesive energies of 22 transition metals missed by 0.4 eV per atom on average, and a compound carries its elements' errors in proportion.", "The states at the Fermi level are averaged over about 0.1 eV.", "A label such as Sc1 counts that element's sites, in the structure's order.", "The formation energy is relative to hcp Sc (ferromagnetic in r²SCAN, unlike the real metal; the moments lower that metal by about 40 meV per Sc atom), ferromagnetic fcc Co (lower in r²SCAN than its usual form) and diamond Si.", "Our list of phases has no other structure of this formula, so none was compared.", "r²SCAN puts the magnetic metals Cr, Fe and Co too low in energy beside many of their compounds, so one that has been made can seem unstable, most of all where that element is among its competing phases. In our tests, the formation energies of CoSb, Co₂P, Zr₂Co, HfCo₂, FeGe, FeSi and Cr₃Si lay about 0.1 to 0.2 eV per atom above measured ones, but those of Pt's alloys with Cr or Fe (CrPt₃, FePt, FePt₃ and Fe₃Pt) lay about as far below."], "values": {"formation_energy_eV_per_atom": -0.653, "energy_above_hull_meV_per_atom": 121, "cohesive_energy_eV_per_atom": 5.12, "band_gap_eV": 0.0, "states_at_fermi_level_per_eV_per_atom": 0.55, "unenhanced_sommerfeld_coefficient_mJ_per_K2_per_mol_of_atoms": 1.29, "density_g_per_cm3": 4.23, "volume_Å3_per_atom": 15.26, "magnetic_order": "none", "dimensions_of_bonding": 3, "is_polar": true, "nearest_neighbours_Å": {"Co–Si": 2.23, "Sc–Si": 2.72}, "neighbours": {"Sc1": "9 Si at 2.77 to 2.97 Å, 3 Co (1 at 3.01 and 2 at 3.02 Å) and 4 Sc (1 at 3.26, 1 at 3.36 and 2 at 3.42 Å)", "Sc2": "8 Si at 2.72 to 2.94 Å, 3 Co (1 at 2.76 and 2 at 2.83 Å) and 4 Sc (1 at 3.26, 1 at 3.36 and 2 at 3.42 Å)", "Co": "4 Si (1 at 2.23, 2 at 2.24 and 1 at 2.30 Å) and 6 Sc at 2.76 to 3.02 Å", "Si1": "1 Co at 2.30 Å, 3 Si (2 at 2.49 and 1 at 2.69 Å) and 6 Sc at 2.84 to 2.97 Å", "Si2": "1 Co at 2.23 Å, 3 Si (2 at 2.49 and 1 at 2.66 Å) and 5 Sc (2 at 2.72, 2 at 2.77 and 1 at 2.85 Å)", "Si3": "2 Co at 2.24 Å (124° apart), 2 Si at 2.66 and 2.69 Å and 6 Sc at 2.85 to 2.94 Å"}, "shortest_distances_of_other_pairs_Å": {"Co–Co": 3.96}, "lowest_mixture_of_other_formulas": [{"formula": "ScCoSi2", "space_group": "P6_3/mmc", "share_of_atoms": 0.667, "formation_energy_eV_per_atom": -0.726, "structure_is_from": "our own calculations"}, {"formula": "ScSi", "space_group": "Cmcm", "share_of_atoms": 0.333, "formation_energy_eV_per_atom": -0.87, "structure_is_from": "the Materials Project"}], "energy_above_that_mixture_meV_per_atom": 121}, "structure": {"cell": {"a": 9.517, "b": 3.962, "c": 6.41, "beta": 130.75}, "sites": [["Sc", "2a", 0, 0, 0], ["Sc", "2a", 0.1134, 0, 0.6017], ["Co", "2a", 0.383, 0, 0.557], ["Si", "2a", 0.3818, 0, 0.1967], ["Si", "2a", 0.6785, 0, 0.9464], ["Si", "2a", 0.7367, 0, 0.4133]], "relaxed_in": "r²SCAN", "before_relaxation": {"source": "a calculated one from the Alexandria database", "space_group": "Cm", "cell": {"a": 9.529, "b": 3.991, "c": 6.419, "beta": 130.75}, "sites": [["Sc", "2a", 0, 0, 0], ["Sc", "2a", 0.1126, 0, 0.6023], ["Co", "2a", 0.3821, 0, 0.557], ["Si", "2a", 0.3837, 0, 0.1966], ["Si", "2a", 0.6797, 0, 0.9484], ["Si", "2a", 0.7343, 0, 0.4126]]}}, "notes_on_the_results": {"notes": ["No lower state came from starting with parallel or opposed spins."]}, "run_times": {"relaxation_and_ground_state": ["The learned potential PET-OMat, first guess at the structure, which DFT may not use (6 atoms): 10 s on 4 vCPUs (AMD EPYC).", "r²SCAN single point, 6 runs (6 atoms): from 13 s (360 k-points, light settings) to 39 s (1,080 k-points) on 4 vCPUs, summing to 2.0 min.", "r²SCAN single point, 4 runs (12 atoms, 180 k-points, spin-polarised, light settings): 12 to 25 s each on 16 vCPUs, summing to 65 s.", "r²SCAN relaxation (6 atoms, 450 k-points, 6 steps): 10 s on 16 vCPUs (AMD EPYC).", "r²SCAN single point with band energies (6 atoms, 480 k-points, bands at 672 k-points): 13 s on 16 vCPUs (AMD EPYC).", "Together these used 32 vCPU-minutes."]}}